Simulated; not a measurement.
{"formula": "Ba3SnGe2O8", "space_group": "P-3m1", "property": "relaxed structure and formation energy", "method": {"name": "r²SCAN", "program": "dft", "known_error": "On oxides and halides in our tests, it missed measured formation enthalpies by 0.07 eV per atom and volumes by 1% on average. Its competing phases and elements may have used any of our builds. Put on one zero, their energies agreed within 0.13 meV per atom in nine of ten, but about one magnetic run in fifty ended in another state."}, "notes": ["A learned potential took the relaxation's first steps, and DFT finished it. No distortion of lower symmetry was looked for, except any that an order of spins or orbitals brings, so the crystal may be unstable against one.", "The values with spin–orbit coupling rest on a further run, with no atom moved. All the others leave it out.", "The hull is built from a list of measured and predicted phases of these elements, in the same method. Most of those were relaxed by a learned potential and then loosely by DFT, which in a few left the potential's cell as it was.", "A label such as Ba1 counts that element's sites, in the structure's order.", "The formation energy is relative to bcc Ba, grey Sn, diamond Ge and O₂ molecules.", "Our list of phases has no other structure of this formula, so none was compared.", "The gap in r²SCAN is typically 20 to 30% too narrow, by our tests.", "With spin–orbit coupling a gap in r²SCAN is usually too narrow, so it needn't be nearer the real one than the gap without."], "structure": {"cell": {"a": 5.957, "c": 7.64}, "sites": [["Ba", "1a", 0, 0, 0], ["Ba", "2d", "1/3", "2/3", 0.3379], ["Sn", "1b", 0, 0, 0.5], ["Ge", "2d", "1/3", "2/3", 0.7967], ["O", "2d", "1/3", "2/3", 0.0225], ["O", "6i", 0.1753, 0.8247, 0.7051]], "relaxed_in": "r²SCAN", "before_relaxation": {"source": "a calculated one from the Alexandria database", "space_group": "P-3m1", "cell": {"a": 6.046, "c": 7.725}, "sites": [["Ba", "1a", 0, 0, 0], ["Ba", "2d", "1/3", "2/3", 0.3364], ["Sn", "1b", 0, 0, 0.5], ["Ge", "2d", "1/3", "2/3", 0.7945], ["O", "2d", "1/3", "2/3", 0.0198], ["O", "6i", 0.1753, 0.8247, 0.7032]]}}, "values": {"formation_energy_eV_per_atom": -2.337, "energy_above_hull_meV_per_atom": 122, "cohesive_energy_eV_per_atom": 5.18, "band_gap_eV": 2.87, "gap_is_direct": false, "least_direct_gap_eV": 3.32, "density_g_per_cm3": 5.69, "volume_Å3_per_atom": 16.77, "magnetic_order": "none", "formation_energy_with_spin_orbit_eV_per_atom": -2.335, "band_gap_with_spin_orbit_eV": 2.75, "least_direct_gap_with_spin_orbit_eV": 3.29, "dimensions_of_bonding": 3, "is_polar": false, "nearest_neighbours_Å": {"Ge–O": 1.72, "Sn–O": 2.39, "Ba–O": 2.41}, "neighbours": {"Ba1": "12 O (6 at 2.89 and 6 at 3.44 Å) [distorted BaO₁₂ icosahedron]", "Ba2": "10 O (1 at 2.41, 6 at 3.00 and 3 at 3.24 Å)", "Sn": "6 O at 2.39 Å [SnO₆ octahedron, angles 82 to 98°]", "Ge": "4 O (1 at 1.72 and 3 at 1.77 Å) [GeO₄ tetrahedron, angles 105 to 113°]", "O1": "1 Ge at 1.72 Å and 4 Ba (1 at 2.41 and 3 at 3.44 Å)", "O2": "1 Ge at 1.77 Å, 1 Sn at 2.39 Å (Ge–O–Sn 162°) and 4 Ba (1 at 2.89, 2 at 3.00 and 1 at 3.24 Å)"}, "shortest_distances_of_other_pairs_Å": {"Ba–Ge": 3.5, "Ba–Sn": 3.66}, "lowest_mixture_of_other_formulas": [{"formula": "BaGeO3", "space_group": "C2/c", "share_of_atoms": 0.536, "formation_energy_eV_per_atom": -2.502, "structure_is_from": "OQMD"}, {"formula": "Ba2GeO4", "space_group": "P2_1/c", "share_of_atoms": 0.25, "formation_energy_eV_per_atom": -2.717, "structure_is_from": "the Materials Project"}, {"formula": "BaSnO3", "space_group": "Pm-3m", "share_of_atoms": 0.179, "formation_energy_eV_per_atom": -2.463, "structure_is_from": "the Materials Project"}, {"formula": "Sn", "share_of_atoms": 0.036}], "energy_above_that_mixture_meV_per_atom": 122}, "notes_on_the_results": {"notes": ["Through its 12 O, Ba1 shares faces with 6 Ba and 2 Sn, edges with 6 Ba and 6 Ge, and corners with 6 Ba. Through its 10 O, Ba2 shares faces with 6 Ba, 3 Sn and 1 Ge, edges with 3 Ge, and corners with 9 Ba and 1 Ge. Through its 6 O, Sn shares faces with 8 Ba, and corners with 6 Ge. Through its 4 O, Ge shares a face with 1 Ba, edges with 6 Ba, and corners with 1 Ba and 3 Sn.", "No moments survive from a start with parallel spins.", "The band gap is indirect, from K to Γ. The least direct gap lies at a point near k = (0.43, 0, 0.17). Here k is in the reciprocal axes of the conventional cell."]}, "run_times": {"relaxation_and_ground_state": ["The learned potential PET-MAD, first guess at the structure, which DFT may not use (14 atoms): 12 s on 4 vCPUs (AMD EPYC).", "r²SCAN single point, 3 runs (14 atoms): from 7 s (36 k-points) to 14 s (240 k-points) on 4 vCPUs (AMD EPYC), summing to 31 s.", "r²SCAN relaxation (14 atoms, 36 k-points, 4 steps): 11 s on 4 vCPUs (AMD EPYC).", "r²SCAN single point with band energies, 4 runs (14 atoms, 36 k-points): from 7 s (bands at 12 k-points) to 16 s (bands at 39 k-points) on 4 vCPUs (AMD EPYC), summing to 41 s.", "r²SCAN+SOC single point with band energies, 2 runs (14 atoms, 36 k-points): 8 s (bands at 12 k-points) and 14 s (with a search for the band edges over many further k-points) on 16 vCPUs (AMD EPYC).", "Together these used 12 vCPU-minutes."]}}